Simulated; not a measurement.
{"material": "amorphous Ge₃₆Sb₁₈Si₁₅Se₃₁", "nominal_atomic_percent": {"Ge": 36.0, "Sb": 18.0, "Se": 31.0, "Si": 15.0}, "how_its_cells_were_made": "A learned potential (a NEP) cooled 6 melts of about 100 atoms (starting temperature 1200 K) at 0.7 K/ps, under 0.3 GPa, and another, PET-MAD, annealed them. VASP, in r²SCAN+rVV10 without spin, then relaxed each glass's atoms and volume at 0 K. The melts were cooled under a load, which was chosen to bring six trial glasses near their measured densities. So fast a quench leaves more disorder than a real glass has, and the composition may really crystallise or unmix.", "cell": "Number 3 of 6. One cell's values scatter about the glass's.", "atoms_in_the_cell": {"Ge": 36, "Sb": 18, "Se": 31, "Si": 15}, "structure": {"method": "A learned potential's quench, last relaxed in r²SCAN+rVV10 by our DFT code.", "cubic_cell_side_angstrom": 14.015, "positions_angstrom": {"Ge": [[7.66, 11.11, 11.81], [6.79, 4.52, 4.5], [4.55, 3.67, 0.63], [2.79, 10.49, 13.07], [8.09, 2.76, 13.11], [2.61, 5.73, 2.83], [2.99, 9.8, 4.84], [6.12, 13.76, 7.01], [8.06, 0.66, 3.66], [6.83, 6.54, 3.09], [1.89, 9.24, 8.71], [0.65, 0.07, 13.35], [3.99, 11.69, 9.26], [8.51, 7.83, 13.99], [2.3, 4.81, 0.59], [0.21, 2.37, 12.41], [8.74, 3.02, 3.86], [9.38, 7.36, 11.75], [11.89, 8.78, 5.05], [3.41, 13.67, 10.66], [2.52, 0.58, 0.87], [3.94, 1.77, 13.24], [7.83, 5.74, 1.04], [10.22, 3.33, 5.86], [11.09, 0.16, 13.65], [0.61, 6.39, 4.09], [6.86, 5.13, 6.99], [11.1, 5.67, 3.11], [4.53, 13.55, 5.13], [11.23, 11.38, 5.48], [1.74, 1.56, 3.05], [0.02, 3.86, 0.32], [11.84, 7.3, 1.5], [5.14, 3.23, 3.08], [9.56, 4.23, 1.93], [8.34, 13.87, 5.96]], "Sb": [[10.82, 5.0, 12.01], [8.62, 12.24, 2.63], [12.31, 2.61, 10.57], [5.53, 0.61, 2.94], [1.4, 11.61, 3.41], [2.54, 6.7, 12.72], [10.06, 9.33, 1.52], [8.4, 12.89, 9.81], [6.21, 5.01, 13.09], [13.09, 6.22, 13.34], [8.36, 8.62, 3.82], [13.26, 2.42, 2.43], [3.26, 12.1, 1.32], [9.9, 1.31, 7.54], [10.65, 2.89, 13.96], [1.88, 13.8, 5.15], [8.89, 12.62, 13.82], [5.86, 10.92, 2.27]], "Se": [[11.73, 13.39, 4.19], [0.3, 11.68, 10.4], [5.49, 12.04, 12.48], [2.91, 3.55, 4.08], [13.5, 8.37, 3.06], [12.41, 12.23, 7.41], [6.33, 11.76, 8.38], [6.87, 7.71, 6.96], [2.59, 11.37, 7.38], [13.52, 5.13, 7.56], [3.92, 9.5, 10.16], [5.83, 1.68, 8.33], [8.85, 11.51, 5.91], [3.44, 8.97, 2.41], [2.64, 7.14, 7.41], [10.04, 6.05, 8.53], [11.17, 10.72, 12.04], [7.27, 0.62, 13.86], [13.52, 8.86, 6.76], [13.64, 1.77, 6.56], [5.19, 11.19, 4.81], [11.17, 0.37, 11.21], [7.32, 7.39, 10.57], [8.18, 2.81, 10.66], [2.3, 1.51, 9.58], [9.67, 9.66, 8.7], [0.44, 9.59, 13.62], [12.92, 12.87, 0.43], [12.9, 8.23, 10.37], [3.12, 4.82, 10.89], [6.29, 8.88, 13.74]], "Si": [[1.79, 12.46, 11.98], [11.94, 0.2, 6.35], [12.6, 3.73, 5.96], [4.88, 7.03, 13.96], [8.42, 7.69, 8.62], [2.43, 2.72, 11.56], [10.11, 7.0, 4.84], [13.09, 4.56, 3.85], [5.37, 0.28, 11.96], [4.59, 7.01, 2.3], [0.62, 6.86, 6.48], [10.74, 8.98, 10.62], [6.9, 0.98, 10.27], [13.36, 10.07, 11.71], [9.25, 5.42, 6.48]]}}, "density": {"method": "The volume that VASP's r²SCAN+rVV10 gave after the learned potential's quench.", "known_error": "It was about 4% under the measured density in 32 chalcogenide glasses and films.", "g_per_cm3": 4.63}, "thermal_conductivity": {"method": "Calculated by the harmonic theory of Allen and Feldman, in r²SCAN+rVV10 without spin, by our plane-wave PAW DFT code. That relaxed the cell's atoms again at its volume, to 0.003 eV/Å, and found its force constants by perturbation theory, at 300 eV and Γ. They were interpolated to 4×4×4 wavevectors. The long-ranged forces of the Born charges are left out in this cell, where the filled and empty levels at that k-point, which may be a defect's, lie within 0.5 eV, and the levels there are smeared by 0.05 eV. A mode's diffusivity sums its couplings to the others by the heat flux, and we gave that sum's delta function a Gaussian's standard deviation of 0.48 meV, which is four spacings of the lower half of the modes. The modes have Bose–Einstein statistics, and the structure is frozen at every temperature. Anharmonicity, the long free paths of sound waves, any electrons' heat and a film's interfaces are left out.", "known_error": "It usually reads low, and it failed its check on changes. For about 35 chalcogenide glasses and films at room temperature, it gave a median of about 0.75 of the measured value, and 0.6 to 1.15 for eight in ten. Most bulk selenides read about 0.7, as did Ge₂Sb₂Te₅, the best-measured film, while one laboratory's films and two Te-rich glasses mostly read high. It followed the changes among bulk Ge–Ga–Se glasses, but among like tellurides it did worse than assuming none. Other temperatures are unchecked, and many such glasses soften or crystallise below 600 K.", "at_300_k_w_per_m_k": 0.165, "along_x_y_and_z_at_300_k_w_per_m_k": [0.177, 0.178, 0.14], "by_temperature_w_per_m_k": {"100 K": 0.147, "150 K": 0.157, "200 K": 0.162, "250 K": 0.164, "300 K": 0.165, "400 K": 0.166, "500 K": 0.167, "600 K": 0.167}}, "run_times": ["r²SCAN+rVV10 relaxation, perturbation theory and Allen–Feldman sums in our DFT code (100 atoms): 726 s on 16 vCPUs (AMD EPYC)."]}